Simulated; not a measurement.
{"formula": "Rb2AgSbCl6", "space_group": "P2_1/c", "property": "electric field gradients and quadrupole couplings", "method": {"name": "r²SCAN+rVV10", "program": "dft", "known_error": "In our tests on 74 crystals, 83 quadrupole couplings of various elements lay typically 10% from the measured ones, and within 25% four times in five, though small ones can be far off."}, "notes": ["The gradients are for atoms at rest. Vzz is the tensor's principal value of largest size. A coupling is the size of eQVzz/h, for the isotope's tabulated quadrupole moment Q (Stone, IAEA, INDC(NDS)-0833, 2021). A site's number counts its element's sites in the structure's order.", "Spin–orbit coupling is left out, which can move the gradients at and beside Sb. In our tests it moved some heavy elements' by next to nothing, and Bi's in Bi₂Se₃ by over half.", "The remaining notes are on the crystal's structure and ground state.", "r²SCAN+rVV10 puts Cu's and Ag's filled d levels too high, so such a compound's gap is typically 1 to 2 eV too narrow, and can close."], "caution": "Some of these results are doubtful; see the notes after them.", "structure": {"cell": {"a": 7.263, "b": 7.487, "c": 12.738, "beta": 124.33}, "sites": [["Rb", "4e", 0.233, 0.0568, 0.7496], ["Ag", "2a", 0, 0, 0], ["Sb", "2d", 0.5, 0, 0.5], ["Cl", "4e", 0.1706, 0.2019, 0.4668], ["Cl", "4e", 0.2698, 0.7065, 0.47], ["Cl", "4e", 0.3137, 0.0031, 0.2515]], "relaxed_in": "r²SCAN+rVV10", "starting_structure": "a calculated one from the Open Quantum Materials Database"}, "values": {"sites": {"Rb": {"Vzz_1e21_V_per_m2": 1.62, "asymmetry": 0.48, "isotope": "87Rb", "quadrupole_coupling_size_MHz": 5.22, "highest_NQR_line_MHz": 2.71}, "Ag": {"Vzz_1e21_V_per_m2": -0.62, "asymmetry": 0.11}, "Sb": {"Vzz_1e21_V_per_m2": -0.51, "asymmetry": 0.84, "isotope": "121Sb", "quadrupole_coupling_size_MHz": 6.74, "highest_NQR_line_MHz": 1.83}, "Cl1": {"Vzz_1e21_V_per_m2": 12.3, "asymmetry": 0.01, "Vzz_axis": "towards a neighbouring Sb", "isotope": "35Cl", "quadrupole_coupling_size_MHz": 24.2, "highest_NQR_line_MHz": 12.1}, "Cl2": {"Vzz_1e21_V_per_m2": 12.6, "asymmetry": 0.02, "Vzz_axis": "towards a neighbouring Sb", "isotope": "35Cl", "quadrupole_coupling_size_MHz": 24.8, "highest_NQR_line_MHz": 12.4}, "Cl3": {"Vzz_1e21_V_per_m2": 12.7, "asymmetry": 0.08, "Vzz_axis": "towards a neighbouring Sb", "isotope": "35Cl", "quadrupole_coupling_size_MHz": 25.1, "highest_NQR_line_MHz": 12.6}}}, "ground_state": {"method": "r²SCAN+rVV10", "program": "dft", "energy_above_hull_meV_per_atom": 3, "magnetic_order": "none"}, "notes_on_the_results": {"notes": ["By Löwdin's projections, Cl1's p orbital along the axis of Vzz holds 1.70 electrons, and the two across it 1.94 each on average; Cl2's p orbital along the axis of Vzz holds 1.70 electrons, and the two across it 1.94 each on average; Cl3's p orbital along the axis of Vzz holds 1.69 electrons, and the two across it 1.94 each on average. These counts move charge from anions to cations, so they compare only between sites with like neighbours, and to about 0.03 electron. In our tests such counts followed large changes of a gradient, but not always those of about 10%.", "Where the asymmetry is near 1, Vzz's sign and axis say little."]}, "run_times": {"this_property": ["r²SCAN+rVV10 single point with electric field gradients (20 atoms, 72 k-points): 14 s on 16 vCPUs (Intel Xeon).", "r²SCAN+rVV10 single point (20 atoms, 72 k-points): 34 s on 16 vCPUs (Intel Xeon).", "Together these used 13 vCPU-minutes."]}}